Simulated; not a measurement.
{"formula": "Na6ZnS4", "space_group": "P6_3mc", "property": "shifts of the vibrations at Γ with pressure", "method": {"name": "harmonic modes at Γ, from force constants by perturbation theory in r²SCAN, in cells with 2% less and more volume, with the shape and atoms relaxed", "program": "The DFT code, with our own scripts for the modes and their slopes", "known_error": "In our tests on 14 insulators without moments, half of 62 measured slopes, all under 10 cm⁻¹ per GPa, were met within 0.4, and nine in ten within 1.1."}, "notes": ["A Grüneisen parameter is −d ln ν/d ln V, and a slope is that times the frequency over the bulk modulus, both at zero pressure and 0 K.", "In our tests, two codes' Grüneisen parameters differed by up to 0.15 for lines above 170 cm⁻¹, and mostly by up to 0.4 for those from 90 to 150, and none under 90 was compared. For a line near 90 cm⁻¹ that pressure softens fast, they were −5.9 and −4.4.", "Polar modes are taken at their transverse frequencies.", "The remaining notes are on the crystal's structure and ground state.", "The gap in r²SCAN is typically 20 to 30% too narrow, by our tests."], "structure": {"cell": {"a": 8.889, "c": 6.867}, "sites": [["Na", "6c", 0.1475, 0.8525, 0], ["Na", "6c", 0.4699, 0.5301, 0.327], ["Zn", "2b", "1/3", "2/3", 0.7101], ["S", "2b", "1/3", "2/3", 0.0549], ["S", "6c", 0.188, 0.812, 0.6033]], "relaxed_in": "r²SCAN", "starting_structure": "a calculated one from the Materials Project"}, "values": {"highest_mode_slope_cm-1_per_GPa": 9.2, "highest_mode_gruneisen_parameter": 1.01, "least_gruneisen_parameter_of_modes_from_50_cm-1": 0.2, "modes": [{"frequency_cm-1": 81, "symmetry": "E2", "allowed_in": "Raman", "gruneisen_parameter": 0.2, "slope_cm-1_per_GPa": 0.6, "kinetic_energy_and_motion": "Na 52%, S 42%"}, {"frequency_cm-1": 92, "symmetry": "B1", "allowed_in": "neither Raman nor infrared", "gruneisen_parameter": 0.5, "slope_cm-1_per_GPa": 1.3, "kinetic_energy_and_motion": "Zn 56%, S 26%, Na 18%; shifts ZnS₄ groups"}, {"frequency_cm-1": 95, "symmetry": "E2", "allowed_in": "Raman", "gruneisen_parameter": 0.7, "slope_cm-1_per_GPa": 1.9, "kinetic_energy_and_motion": "Zn 43%, S 32%, Na 24%"}, {"frequency_cm-1": 98, "symmetry": "A2", "allowed_in": "neither Raman nor infrared", "gruneisen_parameter": 1.5, "slope_cm-1_per_GPa": 4.3, "kinetic_energy_and_motion": "S 69%, Na 31%; turns ZnS₄ groups"}, {"frequency_cm-1": 102, "symmetry": "E2", "allowed_in": "Raman", "gruneisen_parameter": 1.5, "slope_cm-1_per_GPa": 4.5, "kinetic_energy_and_motion": "Na 85%"}, {"frequency_cm-1": 106, "symmetry": "E1", "allowed_in": "Raman and infrared", "gruneisen_parameter": 0.3, "slope_cm-1_per_GPa": 1.0, "kinetic_energy_and_motion": "Na 78%"}, {"frequency_cm-1": 109, "symmetry": "E1", "allowed_in": "Raman and infrared", "gruneisen_parameter": 1.0, "slope_cm-1_per_GPa": 3.3, "kinetic_energy_and_motion": "Na 57%, S 29%"}, {"frequency_cm-1": 116, "symmetry": "B2", "allowed_in": "neither Raman nor infrared", "gruneisen_parameter": 2.7, "slope_cm-1_per_GPa": 9.2, "kinetic_energy_and_motion": "Na 83%, S 17%"}, {"frequency_cm-1": 124, "symmetry": "A1", "allowed_in": "Raman and infrared", "gruneisen_parameter": 0.7, "slope_cm-1_per_GPa": 2.6, "kinetic_energy_and_motion": "Na 56%, Zn 41%"}, {"frequency_cm-1": 125, "symmetry": "E2", "allowed_in": "Raman", "gruneisen_parameter": 1.9, "slope_cm-1_per_GPa": 6.8, "kinetic_energy_and_motion": "Na 94%"}, {"frequency_cm-1": 134, "symmetry": "B1", "allowed_in": "neither Raman nor infrared", "gruneisen_parameter": 1.0, "slope_cm-1_per_GPa": 4.0, "kinetic_energy_and_motion": "Na 87%"}, {"frequency_cm-1": 135, "symmetry": "E2", "allowed_in": "Raman", "gruneisen_parameter": 1.5, "slope_cm-1_per_GPa": 5.9, "kinetic_energy_and_motion": "Na 94%"}, {"frequency_cm-1": 135, "symmetry": "A2", "allowed_in": "neither Raman nor infrared", "gruneisen_parameter": 1.7, "slope_cm-1_per_GPa": 6.9, "kinetic_energy_and_motion": "Na 97%"}, {"frequency_cm-1": 146, "symmetry": "A1", "allowed_in": "Raman and infrared", "gruneisen_parameter": 1.7, "slope_cm-1_per_GPa": 7.4, "kinetic_energy_and_motion": "Na 88%"}, {"frequency_cm-1": 148, "symmetry": "B2", "allowed_in": "neither Raman nor infrared", "gruneisen_parameter": 0.5, "slope_cm-1_per_GPa": 1.9, "kinetic_energy_and_motion": "S 59%, Na 41%; turns ZnS₄ groups"}, {"frequency_cm-1": 148, "symmetry": "B1", "allowed_in": "neither Raman nor infrared", "gruneisen_parameter": 0.7, "slope_cm-1_per_GPa": 3.1, "kinetic_energy_and_motion": "Na 81%, S 15%"}, {"frequency_cm-1": 150, "symmetry": "E1", "allowed_in": "Raman and infrared", "gruneisen_parameter": 1.8, "slope_cm-1_per_GPa": 7.8, "kinetic_energy_and_motion": "Na 71%, Zn 25%"}, {"frequency_cm-1": 157, "symmetry": "E1", "allowed_in": "Raman and infrared", "gruneisen_parameter": 1.8, "slope_cm-1_per_GPa": 8.1, "kinetic_energy_and_motion": "Na 89%"}, {"frequency_cm-1": 160, "symmetry": "E2", "allowed_in": "Raman", "gruneisen_parameter": 0.7, "slope_cm-1_per_GPa": 3.4, "kinetic_energy_and_motion": "S 61%, Na 32%"}, {"frequency_cm-1": 165, "symmetry": "E1", "allowed_in": "Raman and infrared", "gruneisen_parameter": 1.0, "slope_cm-1_per_GPa": 4.8, "kinetic_energy_and_motion": "S 54%, Na 42%"}, {"frequency_cm-1": 165, "symmetry": "A1", "allowed_in": "Raman and infrared", "gruneisen_parameter": 1.0, "slope_cm-1_per_GPa": 4.8, "kinetic_energy_and_motion": "Na 96%"}, {"frequency_cm-1": 176, "symmetry": "A1", "allowed_in": "Raman and infrared", "gruneisen_parameter": 0.59, "slope_cm-1_per_GPa": 3.0, "kinetic_energy_and_motion": "Na 53%, S 35%"}, {"frequency_cm-1": 183, "symmetry": "E1", "allowed_in": "Raman and infrared", "gruneisen_parameter": 1.6, "slope_cm-1_per_GPa": 8.6, "kinetic_energy_and_motion": "Na 78%, S 22%"}, {"frequency_cm-1": 183, "symmetry": "E2", "allowed_in": "Raman", "gruneisen_parameter": 1.35, "slope_cm-1_per_GPa": 7.3, "kinetic_energy_and_motion": "Na 71%, S 29%"}, {"frequency_cm-1": 189, "symmetry": "E1", "allowed_in": "Raman and infrared", "gruneisen_parameter": 0.83, "slope_cm-1_per_GPa": 4.6, "kinetic_energy_and_motion": "S 82%; bends ZnS₄ groups"}, {"frequency_cm-1": 196, "symmetry": "B1", "allowed_in": "neither Raman nor infrared", "gruneisen_parameter": 1.22, "slope_cm-1_per_GPa": 7.0, "kinetic_energy_and_motion": "Na 60%, S 38%"}, {"frequency_cm-1": 197, "symmetry": "A1", "allowed_in": "Raman and infrared", "gruneisen_parameter": 1.37, "slope_cm-1_per_GPa": 7.9, "kinetic_energy_and_motion": "Na 59%, S 40%"}, {"frequency_cm-1": 204, "symmetry": "E2", "allowed_in": "Raman", "gruneisen_parameter": 1.54, "slope_cm-1_per_GPa": 9.2, "kinetic_energy_and_motion": "S 54%, Na 46%"}, {"frequency_cm-1": 206, "symmetry": "E1", "allowed_in": "Raman and infrared", "gruneisen_parameter": 1.54, "slope_cm-1_per_GPa": 9.3, "kinetic_energy_and_motion": "S 57%, Na 39%"}, {"frequency_cm-1": 211, "symmetry": "B1", "allowed_in": "neither Raman nor infrared", "gruneisen_parameter": 1.06, "slope_cm-1_per_GPa": 6.5, "kinetic_energy_and_motion": "Na 54%, S 40%"}, {"frequency_cm-1": 222, "symmetry": "E2", "allowed_in": "Raman", "gruneisen_parameter": 1.86, "slope_cm-1_per_GPa": 12.1, "kinetic_energy_and_motion": "Na 66%, S 23%"}, {"frequency_cm-1": 225, "symmetry": "B1", "allowed_in": "neither Raman nor infrared", "gruneisen_parameter": 0.89, "slope_cm-1_per_GPa": 5.9, "kinetic_energy_and_motion": "Na 87%"}, {"frequency_cm-1": 234, "symmetry": "E2", "allowed_in": "Raman", "gruneisen_parameter": 0.98, "slope_cm-1_per_GPa": 6.7, "kinetic_energy_and_motion": "S 70%, Na 19%; bends ZnS₄ groups"}, {"frequency_cm-1": 241, "symmetry": "A2", "allowed_in": "neither Raman nor infrared", "gruneisen_parameter": 2.38, "slope_cm-1_per_GPa": 16.8, "kinetic_energy_and_motion": "Na 73%, S 27%"}, {"frequency_cm-1": 243, "symmetry": "B2", "allowed_in": "neither Raman nor infrared", "gruneisen_parameter": 2.51, "slope_cm-1_per_GPa": 17.9, "kinetic_energy_and_motion": "Na 76%, S 24%"}, {"frequency_cm-1": 253, "symmetry": "E1", "allowed_in": "Raman and infrared", "gruneisen_parameter": 1.76, "slope_cm-1_per_GPa": 13.0, "kinetic_energy_and_motion": "Na 81%, S 16%"}, {"frequency_cm-1": 276, "symmetry": "B1", "allowed_in": "neither Raman nor infrared", "gruneisen_parameter": 1.2, "slope_cm-1_per_GPa": 9.7, "kinetic_energy_and_motion": "S 82%, Zn 15%; stretches Zn–S antisymmetrically"}, {"frequency_cm-1": 277, "symmetry": "E2", "allowed_in": "Raman", "gruneisen_parameter": 1.74, "slope_cm-1_per_GPa": 14.1, "kinetic_energy_and_motion": "S 72%, Na 17%; stretches Zn–S antisymmetrically"}, {"frequency_cm-1": 278, "symmetry": "A1", "allowed_in": "Raman and infrared", "gruneisen_parameter": 1.23, "slope_cm-1_per_GPa": 10.0, "kinetic_energy_and_motion": "S 82%; stretches Zn–S antisymmetrically"}, {"frequency_cm-1": 286, "symmetry": "E1", "allowed_in": "Raman and infrared", "gruneisen_parameter": 1.43, "slope_cm-1_per_GPa": 11.9, "kinetic_energy_and_motion": "S 72%, Zn 19%; stretches Zn–S antisymmetrically"}, {"frequency_cm-1": 305, "symmetry": "A1", "allowed_in": "Raman and infrared", "gruneisen_parameter": 1.02, "slope_cm-1_per_GPa": 9.1, "kinetic_energy_and_motion": "S 99%; stretches Zn–S symmetrically"}, {"frequency_cm-1": 310, "symmetry": "B1", "allowed_in": "neither Raman nor infrared", "gruneisen_parameter": 1.01, "slope_cm-1_per_GPa": 9.2, "kinetic_energy_and_motion": "S 90%; stretches Zn–S symmetrically"}], "bulk_modulus_GPa": 34, "percent_change_of_axes_for_1_percent_of_volume": {"a": 0.29, "c": 0.41}}, "ground_state": {"method": "r²SCAN", "program": "dft", "energy_above_hull_meV_per_atom": 0, "magnetic_order": "none"}, "notes_on_the_results": {"notes": ["A separate calculation of its harmonic spectrum, by frozen waves, found no imaginary mode at its own wavevectors."]}, "run_times": {"this_property": ["r²SCAN relaxation in a fixed cell, 5 runs (22 atoms, 150 k-points): from 15 s (2 steps) to 29 s (4 steps) on 16 vCPUs (AMD EPYC), summing to 1.7 min.", "r²SCAN DFPT Γ-point phonons with their ground state, 3 runs (22 atoms, 36 k-points): 42 to 86 s each on 16 vCPUs, summing to 3.5 min.", "Together these used 83 vCPU-minutes."]}}